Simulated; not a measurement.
{"formula": "Cs2PaI4Br2", "space_group": "C2/m", "property": "band gap", "method": {"name": "HSE06, without phonons or spin–orbit coupling", "program": "dft", "known_error": "We have no test on such magnets, and in our tests on four magnetic dioxides of actinides HSE06 missed the measured gap by 0.3 eV on average."}, "notes": ["Whether the gap is direct is judged in the zone of the magnetic cell, which is twice as large as the crystal's primitive cell and folds its bands.", "Spin–orbit coupling, which is left out, splits a partly filled f shell, and may change this gap markedly.", "The remaining notes are on the crystal's structure and ground state.", "Few compounds of Pa have been made, so a missing competing phase is likelier than usual.", "A partly filled 5f shell has several states in r²SCAN, and a calculation can end in one that is up to 0.1 eV per atom above the lowest, with another gap and another ranking of the magnetic orders.", "r²SCAN puts the filled 5f levels of protactinium too high and the empty ones too low, so the real gap may be much wider than r²SCAN's, as it was by 1.5 to 2 eV in our tests of three dioxides.", "r²SCAN+rVV10 can choose the wrong magnetic order, or give one to a crystal that really has none."], "caution": "The crystal's structure or ground state is in some doubt; see the notes after the results.", "values": {"band_gap_eV": 3.26, "gap_type": "direct", "least_direct_gap_eV": 3.26, "band_gap_with_spin_orbit_eV": null}, "structure": {"cell": {"a": 13.787, "b": 8.392, "c": 6.752, "beta": 95.22}, "sites": [["Cs", "4i", 0.3396, 0, 0.7258], ["Pa", "2a", 0, 0, 0], ["I", "8j", 0.0985, 0.2575, 0.7729], ["Br", "4i", 0.1578, 0, 0.2832]], "relaxed_in": "r²SCAN+rVV10", "starting_structure": "a calculated one from the Alexandria database"}, "ground_state": {"method": "r²SCAN+rVV10", "program": "dft", "energy_above_hull_meV_per_atom": 9, "band_gap_eV": 1.16, "band_gap_with_spin_orbit_eV": 0.95, "magnetic_order": "antiferromagnetic", "kind_of_order_is_decided_in_this_method": false}, "notes_on_the_results": {"notes": ["HSE06 with spin–orbit coupling isn't set up here for magnets. The change that the coupling makes in r²SCAN+rVV10 would leave a gap of 3.05 eV, but what it does to this partly filled shell there needn't hold in HSE06.", "The remaining notes are on the crystal's structure and ground state.", "The ground state's moments on protactinium are the spins alone, without the orbital moments that spin–orbit coupling brings. The real moments on protactinium, and their order, may be quite different, or they may vanish.", "The magnetic order is undecided, since the lowest states are too close to rank with confidence.", "The gap depends on the order: in r²SCAN+rVV10 and on the same k-points, another state, with a net moment of 1.0 μB per formula unit, has a gap that is 0.06 eV narrower."]}, "run_times": {"this_property": ["HSE06 single point with band energies, 2 runs (18 atoms, 12 k-points, bands at 7 k-points, spin-polarised): 13 min each on 32 vCPUs (Intel Xeon).", "PBEsol+U single point, 2 runs (18 atoms, 4 k-points, spin-polarised): 44 to 50 s each on 4 vCPUs (Intel Xeon).", "PBEsol+U search for the lowest filling of the orbitals (18 atoms, 4 k-points, spin-polarised, light settings): 38 s on 4 vCPUs (Intel Xeon).", "Together these used 14 vCPU-hours."]}}